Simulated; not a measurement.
{"material": "amorphous SiO₂/largely crystalline HfO₂ with an oxide layer of 50% B and 50% Sr", "family": "dipole layers between amorphous silica and largely crystalline hafnia", "design": {"dopant": "B", "codopant": "Sr", "share": 50}, "added_cations_1e14_per_cm2": {"B": 3.63, "Sr": 3.63}, "method": "Learned potentials made this structure. NEP89 quenched the two films, and PET-MAD relaxed them, and then, with every mass set to 25 u, melted the middle of the stack at 5000 K, held it at 3200 K for 4.5 ps, cooled it to 1400 K in 9 ps and then to 100 K, and relaxed it. r²SCAN at 500 eV (PAW, Γ point, dipole correction) then relaxed it for up to 12 steps, towards 0.12 eV/Å. Atoms tagged 0 stayed where the potentials put them, and those tagged 2 moved as one body. The undoped stacks' and crystalline oxides' values were calculated beforehand in the DFT code, with the same PAW files. A threshold shift is the vacuum step of a blank, which is the same stack with a layer of HfO₂, less this stack's.", "check_against_measurements": "This method missed its check: for six elements, differences between mean shifts were 0.32 V off, where 0.25 was allowed and predicting no change gives 0.44. That supports a large change's direction, and not its size. The other quantities are unchecked. No measured shift was compared for B. Measured with Sr alone, in other stacks: the most negative of five caps of unknown dose (Kirsch et al., Applied Physics Letters, 2008), whose shifts were 0.25 to 0.6 V in size (Sivasubramani et al., VLSI Symposium 2007).", "limits": "There is no silicon channel, gate metal or fixed charge, and the layer was put at the interface by hand. The potentials have no explicit long-range electrostatics. PET-MAD's energies favour large dipoles more than r²SCAN's do, so it probably exaggerates differences between layers. The slab's free faces can set its gap. The melt's height is fixed by an assumed volume for each oxide, which the added thickness mostly repeats.", "note": "This is one small glass. Its step scatters from glass to glass by 0.6 to 1.2 V, depending on the layer, so only the mean of many is a prediction. A state's shares are as the DFT code divides it among the atoms, and another division would give other shares.", "zero_of_the_shifts": "The blank only adds HfO₂ to HfO₂, which should shift nothing, yet its vacuum step lies 0.26 ± 0.05 V from that of the stack with no layer, for an unknown cause. So the zero of these shifts is unsure by about that much, and those from the blank were mostly more negative than the measured ones.", "threshold_shift_of_all_cells_V": {"mean": -0.779, "standard_error": 0.09, "cells": 127, "mean_from_the_stack_with_no_layer": -0.516}, "r2SCAN": {"vacuum_step_hafnia_less_silica_eV": 0.896, "slab_gap_eV": 3.354, "highest_filled_state_shares": {"O": 0.94, "Si": 0.0, "Hf": 0.04, "Sr": 0.01, "B": 0.01}, "lowest_empty_state_shares": {"O": 0.72, "Si": 0.27, "Hf": 0.0, "Sr": 0.01, "B": 0.0}, "threshold_shift_V": -2.292, "largest_force_left_eV_per_angstrom": 0.421, "dopants": {"B": {"effective_coordination_number": 2.95, "oxygen_bond_angstrom": 1.371, "share_of_its_oxygens_on_Si": 0.17, "share_of_its_oxygens_on_Hf": 0.67}, "Sr": {"effective_coordination_number": 5.42, "oxygen_bond_angstrom": 2.463, "share_of_its_oxygens_on_Si": 0.26, "share_of_its_oxygens_on_Hf": 0.68}}, "Si_O_Si_bridges": 46, "oxygens_on_one_Si": 4, "O_O_bonds": 0}, "structure_from_the_learned_potentials": {"cell_angstrom": [10.5, 10.5, 29.0], "elements": "O O Si O Si O O O O O Si Si O O O O O O O Si O O Si O O O O O Si O O O O Si O Si O Si O O Si O O O Si O O O Si O Si Si Si Si Si O O O O O O O O O Si Si Si Si O Si O Si O O O Hf O O O O O O O Hf Hf O O O O O Hf Hf O O O O O O Hf Hf O O Hf O Hf O O Hf Hf O Hf Hf O O Hf O Hf O O Hf O O O O O O Hf O Hf O O Hf O O O Hf O Hf Hf O O Hf Hf O Sr B O O O O O O Sr O O B Sr B B O Sr O", "tags": "111011001000011111000100110010101011101010011011010000000011000001111111212212121112222111212211112111111221122112221222212122221122111211222112111111111111111111", "positions_angstrom": [[2.037, 3.362, 12.095], [10.213, 4.695, 9.604], [2.093, 0.602, 9.618], [2.556, 7.418, 8.795], [1.204, 1.953, 12.152], [9.99, 7.45, 14.429], [2.048, 0.667, 7.968], [3.734, 3.728, 6.035], [1.672, 9.554, 9.912], [0.396, 8.59, 7.751], [4.088, 7.032, 8.445], [5.14, 9.681, 6.916], [4.251, 5.845, 7.357], [1.903, 0.941, 13.188], [4.458, 9.605, 10.831], [8.173, 3.829, 12.495], [0.156, 7.354, 10.004], [0.777, 5.587, 11.802], [7.866, 5.01, 7.646], [4.957, 4.532, 6.719], [5.914, 10.472, 8.117], [8.259, 10.492, 9.273], [1.022, 4.642, 8.608], [4.654, 8.32, 7.655], [6.198, 1.283, 10.277], [6.707, 8.737, 10.318], [7.579, 8.41, 7.946], [7.849, 2.363, 8.385], [8.685, 2.296, 12.419], [9.134, 9.117, 5.874], [10.248, 2.322, 12.832], [1.551, 3.405, 7.696], [7.109, 4.24, 10.036], [1.189, 8.236, 9.099], [5.155, 1.027, 12.532], [10.151, 5.971, 10.648], [5.11, 7.636, 12.336], [7.139, 3.821, 8.465], [3.478, 5.522, 12.013], [9.204, 5.132, 5.503], [2.181, 4.808, 11.381], [6.347, 9.361, 5.84], [3.873, 10.435, 6.243], [2.228, 4.819, 9.743], [5.274, 8.223, 10.848], [7.524, 7.031, 5.759], [6.144, 5.302, 12.204], [1.063, 1.437, 10.604], [2.306, 0.413, 6.385], [3.519, 1.238, 10.183], [7.704, 5.474, 6.097], [7.001, 9.549, 8.941], [0.225, 5.644, 5.89], [2.143, 3.384, 6.155], [7.676, 8.526, 6.321], [5.615, 3.677, 7.936], [6.231, 4.824, 5.69], [2.024, 1.841, 5.651], [4.853, 6.974, 9.868], [8.691, 1.913, 10.874], [0.423, 7.21, 5.434], [0.58, 5.734, 7.484], [1.295, 9.807, 5.719], [1.266, 4.502, 5.326], [0.193, 8.676, 6.159], [4.83, 6.091, 12.707], [7.499, 4.877, 11.454], [7.724, 1.434, 9.708], [8.652, 6.028, 11.265], [6.218, 0.927, 13.794], [5.722, 1.758, 15.064], [4.84, 0.688, 10.968], [9.168, 6.896, 21.84], [4.041, 0.315, 20.005], [7.418, 9.648, 23.613], [5.671, 8.359, 23.234], [7.526, 8.262, 20.084], [2.173, 4.376, 21.65], [3.914, 8.327, 19.886], [3.922, 1.966, 23.672], [8.296, 4.344, 15.307], [5.372, 2.93, 17.898], [5.179, 10.498, 17.634], [9.174, 3.117, 23.238], [0.42, 0.532, 22.139], [5.676, 4.367, 21.653], [0.424, 1.966, 23.667], [4.733, 5.9, 14.31], [0.439, 0.24, 20.087], [10.186, 3.161, 16.183], [9.169, 8.36, 23.232], [9.203, 9.751, 19.446], [3.916, 9.65, 23.608], [7.42, 7.208, 23.66], [3.803, 2.96, 19.938], [2.392, 2.844, 17.755], [4.217, 5.521, 19.931], [0.217, 8.323, 19.372], [7.42, 5.776, 22.133], [4.755, 9.884, 15.746], [7.328, 0.239, 19.916], [0.154, 8.196, 16.606], [5.662, 9.371, 19.588], [0.201, 3.049, 19.05], [2.04, 9.438, 19.496], [3.917, 7.21, 23.659], [3.92, 4.405, 23.605], [1.989, 4.034, 19.49], [0.662, 1.754, 17.357], [0.416, 9.651, 23.604], [3.918, 5.779, 22.133], [7.611, 7.194, 18.506], [7.458, 3.001, 19.85], [7.424, 1.964, 23.674], [3.921, 0.532, 22.146], [0.422, 4.406, 23.601], [3.891, 6.825, 18.451], [5.674, 9.618, 21.655], [2.171, 6.898, 21.836], [5.674, 3.114, 23.24], [2.173, 1.646, 21.851], [8.287, 3.633, 17.545], [5.67, 6.892, 21.843], [5.719, 7.774, 18.157], [2.168, 9.622, 21.65], [9.172, 4.371, 21.65], [2.173, 3.118, 23.236], [5.673, 1.643, 21.858], [3.837, 1.608, 18.431], [0.711, 6.061, 16.018], [9.171, 1.646, 21.854], [7.422, 0.529, 22.146], [0.428, 5.447, 19.998], [9.22, 5.991, 18.164], [8.256, 8.908, 17.712], [2.169, 8.362, 23.229], [2.194, 0.345, 18.043], [5.716, 3.93, 19.677], [0.419, 5.781, 22.128], [7.425, 4.404, 23.608], [9.164, 9.621, 21.653], [9.047, 4.268, 19.419], [0.657, 6.755, 18.043], [0.421, 7.21, 23.655], [10.273, 4.951, 14.155], [1.962, 0.671, 14.585], [7.762, 1.321, 13.317], [0.911, 0.845, 15.414], [9.602, 0.599, 17.807], [4.628, 5.928, 16.638], [3.173, 0.205, 15.03], [2.273, 5.494, 18.202], [9.296, 9.673, 15.534], [7.196, 5.514, 19.798], [6.293, 9.917, 14.425], [4.532, 6.654, 15.508], [5.951, 4.028, 15.738], [8.949, 3.753, 16.338], [0.132, 7.255, 15.596], [2.355, 8.016, 18.01], [7.321, 1.466, 17.857], [4.334, 7.988, 15.474]]}, "structure_after_r2SCAN": {"cell_angstrom": [10.5, 10.5, 29.0], "elements": "O O Si O Si O O O O O Si Si O O O O O O O Si O O Si O O O O O Si O O O O Si O Si O Si O O Si O O O Si O O O Si O Si Si Si Si Si O O O O O O O O O Si Si Si Si O Si O Si O O O Hf O O O O O O O Hf Hf O O O O O Hf Hf O O O O O O Hf Hf O O Hf O Hf O O Hf Hf O Hf Hf O O Hf O Hf O O Hf O O O O O O Hf O Hf O O Hf O O O Hf O Hf Hf O O Hf Hf O Sr B O O O O O O Sr O O B Sr B B O Sr O", "tags": "111011001000011111000100110010101011101010011011010000000011000001111111212212121112222111212211112111111221122112221222212122221122111211222112111111111111111111", "positions_angstrom": [[2.057, 3.376, 12.026], [10.206, 4.682, 9.585], [2.09, 0.605, 9.619], [2.556, 7.418, 8.795], [1.202, 1.979, 12.124], [9.839, 7.814, 14.096], [2.048, 0.667, 7.968], [3.734, 3.728, 6.035], [1.667, 9.556, 9.903], [0.396, 8.59, 7.751], [4.088, 7.032, 8.445], [5.14, 9.681, 6.916], [4.251, 5.845, 7.357], [1.932, 0.977, 13.136], [4.468, 9.621, 10.797], [8.103, 3.775, 12.495], [0.131, 7.348, 9.966], [0.79, 5.608, 11.748], [7.866, 5.01, 7.646], [4.957, 4.532, 6.719], [5.914, 10.472, 8.117], [8.264, 10.49, 9.248], [1.022, 4.642, 8.608], [4.654, 8.32, 7.655], [6.205, 1.269, 10.266], [6.722, 8.742, 10.314], [7.579, 8.41, 7.946], [7.849, 2.363, 8.385], [8.673, 2.266, 12.402], [9.134, 9.117, 5.874], [10.24, 2.342, 12.771], [1.551, 3.405, 7.696], [7.099, 4.253, 10.028], [1.189, 8.236, 9.099], [5.101, 1.083, 12.512], [10.139, 5.966, 10.622], [5.136, 7.664, 12.316], [7.139, 3.821, 8.465], [3.477, 5.576, 11.895], [9.204, 5.132, 5.503], [2.184, 4.821, 11.339], [6.347, 9.361, 5.84], [3.873, 10.435, 6.243], [2.234, 4.837, 9.7], [5.283, 8.242, 10.835], [7.524, 7.031, 5.759], [6.118, 5.319, 12.189], [1.06, 1.451, 10.572], [2.306, 0.413, 6.385], [3.524, 1.24, 10.144], [7.704, 5.474, 6.097], [7.001, 9.549, 8.941], [0.225, 5.644, 5.89], [2.143, 3.384, 6.155], [7.676, 8.526, 6.321], [5.615, 3.677, 7.936], [6.231, 4.824, 5.69], [2.024, 1.841, 5.651], [4.872, 6.989, 9.85], [8.702, 1.93, 10.841], [0.423, 7.21, 5.434], [0.58, 5.734, 7.484], [1.295, 9.807, 5.719], [1.266, 4.502, 5.326], [0.193, 8.676, 6.159], [4.798, 6.124, 12.649], [7.473, 4.853, 11.471], [7.73, 1.426, 9.703], [8.66, 5.983, 11.284], [6.136, 1.113, 13.808], [5.884, 2.24, 14.854], [4.832, 0.708, 10.962], [8.758, 7.312, 21.562], [3.602, 0.709, 19.745], [7.008, 10.065, 23.336], [5.261, 8.776, 22.956], [7.025, 8.608, 19.706], [1.762, 4.792, 21.372], [3.601, 8.689, 19.612], [3.512, 2.382, 23.395], [8.105, 4.939, 15.099], [5.017, 3.298, 17.657], [4.857, 10.961, 17.495], [8.764, 3.534, 22.96], [0.01, 0.948, 21.862], [5.266, 4.784, 21.376], [0.014, 2.382, 23.389], [4.558, 5.947, 14.223], [0.033, 0.651, 19.797], [9.864, 3.502, 15.844], [8.759, 8.777, 22.954], [8.83, 10.13, 19.171], [3.505, 10.067, 23.33], [7.009, 7.625, 23.383], [3.4, 3.358, 19.671], [2.019, 3.271, 17.482], [3.779, 5.914, 19.672], [-0.142, 8.733, 19.121], [7.01, 6.193, 21.856], [4.519, 9.805, 15.864], [6.967, 0.632, 19.644], [-0.176, 8.588, 16.319], [5.266, 9.838, 19.329], [-0.189, 3.479, 18.754], [1.672, 9.864, 19.248], [3.507, 7.627, 23.382], [3.51, 4.822, 23.328], [1.613, 4.454, 19.223], [0.318, 2.128, 17.126], [0.006, 10.068, 23.327], [3.508, 6.196, 21.856], [7.126, 7.6, 18.097], [7.09, 3.436, 19.575], [7.014, 2.38, 23.397], [3.51, 0.948, 21.868], [0.012, 4.823, 23.324], [3.501, 7.221, 18.2], [5.264, 10.035, 21.378], [1.761, 7.315, 21.558], [5.264, 3.531, 22.963], [1.763, 2.063, 21.574], [7.985, 4.012, 17.237], [5.26, 7.309, 21.566], [5.24, 8.422, 17.561], [1.757, 10.038, 21.372], [8.762, 4.788, 21.373], [1.763, 3.534, 22.958], [5.263, 2.06, 21.581], [3.455, 2.031, 18.164], [0.462, 6.472, 15.789], [8.761, 2.063, 21.576], [7.012, 0.946, 21.869], [0.013, 5.854, 19.706], [8.802, 6.46, 17.886], [7.909, 9.282, 17.4], [1.759, 8.779, 22.952], [1.81, 0.765, 17.819], [5.326, 4.331, 19.407], [0.009, 6.198, 21.85], [7.014, 4.821, 23.331], [8.754, 10.038, 21.376], [8.66, 4.7, 19.128], [0.261, 7.181, 17.8], [0.01, 7.627, 23.378], [10.131, 5.268, 14.012], [1.893, 0.833, 14.566], [7.746, 1.227, 13.236], [0.787, 1.164, 15.256], [9.244, 0.967, 17.52], [4.407, 6.176, 16.542], [3.066, 0.362, 15.111], [1.889, 5.934, 17.952], [8.964, 10.041, 15.278], [6.7, 5.929, 19.36], [6.077, 10.181, 14.607], [4.238, 6.777, 15.347], [5.858, 4.38, 15.661], [8.68, 4.182, 16.056], [-0.106, 7.652, 15.306], [2.003, 8.448, 17.749], [6.983, 1.851, 17.575], [3.887, 8.054, 15.139]]}, "run_times": ["melt and quench of 2 cells with the learned potential PET-MAD, 64 runs (162 atoms): 2,868 to 6,389 s each on 4 vCPUs (AMD EPYC).", "r²SCAN relaxation, 128 runs (162 atoms): 114 to 1,656 s each on 16 vCPUs (AMD EPYC, Intel Xeon).", "HSE06 single point, 4 runs (162 atoms): 556 to 766 s each on 16 vCPUs (AMD EPYC, Intel Xeon)."]}